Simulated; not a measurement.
{"material": "amorphous Si₀.₇Sr₀.₃O₁.₇ on 4H-SiC", "family": "amorphous insulators on GaN and silicon carbide", "design": {"channel": "4H-SiC", "host": "Si", "guest": "Sr", "share": 0.3, "nitrogen": 0}, "what": "one periodic stack of amorphous Si₀.₇Sr₀.₃O₁.₇ and 4H-SiC(0001), with two interfaces", "formula": "Sr12C120H24O80Si148", "method": "Quenched from the melt with the learned potential PET-MAD, and partly relaxed in r²SCAN with the channel's inner planes held. The barriers use this stack's line-up, HSE06 edges for the channel, and dielectric-dependent PBE0 edges for the vibrating glass. The channel is two mirrored halves, whose backs are capped with hydrogen and face each other across a gap.", "check_against_measurements": {"summary": "Barriers for holes were compared with 18 photoemission values from three groups, mostly of simple oxides on GaN. A change of insulator within one group's values was 0.63 eV off, against 1.03 eV for predicting no change, but among the metal oxides alone it was hardly better than predicting no change. Barriers for electrons failed the same check (1.6 eV off, no better than no change), and oxynitrides, the interface's own dipole and the other properties are unchecked.", "properties": {"barrier for holes": {"bar": "missed, with an error in a change of 0.63 eV, where 0.5 was allowed and predicting no change gives 1.03", "least_change_taken_as_resolved": "0.65 eV"}}, "failed": {"barrier for electrons": "an error in a change of 1.63 eV, against a bar of 0.50 and 1.60 for predicting no change"}}, "known_limit": "Against 12 measured cases on GaN and SiC, ten of this method's conduction edges were within about 0.8 eV, as often high as low. MgO's was about 3 eV too low, and that of an oxide of Al and Ti 1.5 eV too high. So a change in the barrier for electrons between insulators was no better than predicting none.", "caveats": ["By our own rule, a cell is partly crystallised if its cations' strongest Bragg peak is over half a perfect crystal's. Glassy ones have 0.15 to 0.4 of it, and some lie between.", "The hybrid's gaps of these glasses can miss those of real films by about 2 eV either way. Silica's is 9.9 eV against a measured 8.9 (Afanas'ev and Stesmans, 2000), and MgO's barriers on GaN are 2.3 eV for holes and 0.1 for electrons, against a measured 1.2 and 2.8 (Supardan and colleagues, 2019)."], "against_photoemission": "This very pair wasn't compared. In the check's SiO₂ on 4H-SiC, the insulator's conduction edge over the channel's valence edge is 0.13 eV above one group's measured value, and the barrier for holes is 0.88 eV above one group's measured value. This design may miss by another amount.", "quench_ps": 13.8, "partly_crystallised": false, "strongest_bragg_peak_of_the_cations": 0.213, "barriers_ev": {"electrons": 2.436, "holes": 2.35}, "r2scan_gap_at_one_k_point_ev": 2.5, "largest_force_left_ev_angstrom": 0.195, "structure_from_learned_potential": {"lattice_angstrom": [[9.228, 5.328, 0.0], [-9.228, 5.328, 0.0], [0.0, 0.0, 48.278]], "sites_fractional": [["Si", 0.9999, 0.4978, 0.5688], ["Si", 0.1674, 0.8396, 0.5668], ["Si", 0.0012, 0.0037, 0.5668], ["Si", 0.1661, 0.3386, 0.5671], ["Si", 0.3387, 0.6792, 0.5684], ["Si", 0.3357, 0.1714, 0.5667], ["Si", 0.5015, 0.5018, 0.5679], ["Si", 0.6651, 0.8361, 0.5679], ["Si", 0.5012, 0.0097, 0.5668], ["Si", 0.6673, 0.3378, 0.5671], ["Si", 0.8398, 0.6753, 0.5685], ["Si", 0.8353, 0.1707, 0.5665], ["C", 0.1663, 0.669, 0.5562], ["C", 0.3333, 0.0035, 0.5537], ["C", 0.1686, 0.1717, 0.555], ["C", 0.3358, 0.5071, 0.5558], ["C", 0.5029, 0.8421, 0.5543], ["C", 0.5015, 0.3371, 0.5537], ["C", 0.6693, 0.6699, 0.5556], ["C", 0.8332, 0.0018, 0.5549], ["C", 0.6692, 0.1723, 0.5541], ["C", 0.8358, 0.505, 0.5562], ["C", 0.0016, 0.8378, 0.5534], ["C", 0.0006, 0.3365, 0.5531], ["Si", 0.1664, 0.6666, 0.5161], ["Si", 0.3331, 0.0003, 0.515], ["Si", 0.167, 0.1674, 0.5155], ["Si", 0.3338, 0.5015, 0.516], ["Si", 0.5005, 0.835, 0.5154], ["Si", 0.5002, 0.334, 0.5151], ["Si", 0.6673, 0.6672, 0.5159], ["Si", 0.833, 0.9999, 0.5155], ["Si", 0.667, 0.1675, 0.5152], ["Si", 0.8338, 0.5009, 0.516], ["Si", 1.0, 0.8338, 0.515], ["Si", 0.0, 0.3341, 0.5149], ["C", 0.1667, 0.5, 0.5026], ["C", 0.3333, 0.8333, 0.5026], ["C", 0.1667, 1.0, 0.5026], ["C", 0.3333, 0.3333, 0.5026], ["C", 0.5, 0.6667, 0.5026], ["C", 0.5, 0.1667, 0.5026], ["C", 0.6667, 0.5, 0.5026], ["C", 0.8333, 0.8333, 0.5026], ["C", 0.6667, 1.0, 0.5026], ["C", 0.8333, 0.3333, 0.5026], ["C", 0.0, 0.6667, 0.5026], ["C", 0.0, 0.1667, 0.5026], ["Si", 0.1667, 0.5, 0.4633], ["Si", 0.3333, 0.8333, 0.4633], ["Si", 0.1667, 1.0, 0.4633], ["Si", 0.3333, 0.3333, 0.4633], ["Si", 0.5, 0.6667, 0.4633], ["Si", 0.5, 0.1667, 0.4633], ["Si", 0.6667, 0.5, 0.4633], ["Si", 0.8333, 0.8333, 0.4633], ["Si", 0.6667, 1.0, 0.4633], ["Si", 0.8333, 0.3333, 0.4633], ["Si", 0.0, 0.6667, 0.4633], ["Si", 0.0, 0.1667, 0.4633], ["C", 0.1667, 0.6667, 0.4503], ["C", 0.3333, 0.0, 0.4503], ["C", 0.1667, 0.1667, 0.4503], ["C", 0.3333, 0.5, 0.4503], ["C", 0.5, 0.8333, 0.4503], ["C", 0.5, 0.3333, 0.4503], ["C", 0.6667, 0.6667, 0.4503], ["C", 0.8333, 0.0, 0.4503], ["C", 0.6667, 0.1667, 0.4503], ["C", 0.8333, 0.5, 0.4503], ["C", 0.0, 0.8333, 0.4503], ["C", 0.0, 0.3333, 0.4503], ["Si", 0.1667, 0.6667, 0.4112], ["Si", 0.3333, 0.0, 0.4112], ["Si", 0.1667, 0.1667, 0.4112], ["Si", 0.3333, 0.5, 0.4112], ["Si", 0.5, 0.8333, 0.4112], ["Si", 0.5, 0.3333, 0.4112], ["Si", 0.6667, 0.6667, 0.4112], ["Si", 0.8333, 0.0, 0.4112], ["Si", 0.6667, 0.1667, 0.4112], ["Si", 0.8333, 0.5, 0.4112], ["Si", 0.0, 0.8333, 0.4112], ["Si", 0.0, 0.3333, 0.4112], ["C", 1.0, 0.5, 0.3982], ["C", 0.1667, 0.8333, 0.3982], ["C", 0.0, 0.0, 0.3982], ["C", 0.1667, 0.3333, 0.3982], ["C", 0.3333, 0.6667, 0.3982], ["C", 0.3333, 0.1667, 0.3982], ["C", 0.5, 0.5, 0.3982], ["C", 0.6667, 0.8333, 0.3982], ["C", 0.5, 1.0, 0.3982], ["C", 0.6667, 0.3333, 0.3982], ["C", 0.8333, 0.6667, 0.3982], ["C", 0.8333, 0.1667, 0.3982], ["Si", 1.0, 0.5, 0.359], ["Si", 0.1667, 0.8333, 0.359], ["Si", 0.0, 0.0, 0.359], ["Si", 0.1667, 0.3333, 0.359], ["Si", 0.3333, 0.6667, 0.359], ["Si", 0.3333, 0.1667, 0.359], ["Si", 0.5, 0.5, 0.359], ["Si", 0.6667, 0.8333, 0.359], ["Si", 0.5, 1.0, 0.359], ["Si", 0.6667, 0.3333, 0.359], ["Si", 0.8333, 0.6667, 0.359], ["Si", 0.8333, 0.1667, 0.359], ["C", 0.1667, 0.6667, 0.346], ["C", 0.3333, 0.0, 0.346], ["C", 0.1667, 0.1667, 0.346], ["C", 0.3333, 0.5, 0.346], ["C", 0.5, 0.8333, 0.346], ["C", 0.5, 0.3333, 0.346], ["C", 0.6667, 0.6667, 0.346], ["C", 0.8333, 0.0, 0.346], ["C", 0.6667, 0.1667, 0.346], ["C", 0.8333, 0.5, 0.346], ["C", 0.0, 0.8333, 0.346], ["C", 0.0, 0.3333, 0.346], ["H", 0.1667, 0.6667, 0.3238], ["H", 0.3333, 0.0, 0.3238], ["H", 0.1667, 0.1667, 0.3238], ["H", 0.3333, 0.5, 0.3238], ["H", 0.5, 0.8333, 0.3238], ["H", 0.5, 0.3333, 0.3238], ["H", 0.6667, 0.6667, 0.3238], ["H", 0.8333, 0.0, 0.3238], ["H", 0.6667, 0.1667, 0.3238], ["H", 0.8333, 0.5, 0.3238], ["H", 0.0, 0.8333, 0.3238], ["H", 0.0, 0.3333, 0.3238], ["Si", 0.9978, 0.5066, 0.0006], ["Si", 0.1694, 0.839, 0.0], ["Si", 0.0012, 0.0004, 0.9979], ["Si", 0.1588, 0.3311, 0.9981], ["Si", 0.3324, 0.6696, 0.9996], ["Si", 0.3358, 0.1773, 0.9993], ["Si", 0.5001, 0.5053, 0.002], ["Si", 0.6666, 0.8386, 0.0018], ["Si", 0.4921, 0.9937, 0.9988], ["Si", 0.6641, 0.3391, 0.0001], ["Si", 0.8322, 0.6712, 0.0013], ["Si", 0.8332, 0.1703, 0.9986], ["C", 0.1675, 0.6711, 0.0132], ["C", 0.3336, 0.007, 0.0124], ["C", 0.1661, 0.1696, 0.0119], ["C", 0.3281, 0.4994, 0.0115], ["C", 0.4985, 0.8337, 0.0137], ["C", 0.4998, 0.3385, 0.014], ["C", 0.6667, 0.6716, 0.0147], ["C", 0.835, 0.0049, 0.0123], ["C", 0.663, 0.1668, 0.0106], ["C", 0.8304, 0.503, 0.0134], ["C", 0.0011, 0.8347, 0.0127], ["C", 0.9974, 0.337, 0.0124], ["Si", 0.1669, 0.6676, 0.0522], ["Si", 0.3334, 0.0015, 0.0518], ["Si", 0.1665, 0.1672, 0.0515], ["Si", 0.3317, 0.4995, 0.0517], ["Si", 0.4996, 0.8334, 0.0524], ["Si", 0.4998, 0.3339, 0.0526], ["Si", 0.6669, 0.6675, 0.053], ["Si", 0.8341, 0.0013, 0.0518], ["Si", 0.6659, 0.1662, 0.0513], ["Si", 0.8327, 0.5005, 0.0524], ["Si", 0.0006, 0.8338, 0.052], ["Si", 0.9996, 0.3336, 0.0518], ["C", 0.1667, 0.5, 0.0651], ["C", 0.3333, 0.8333, 0.0651], ["C", 0.1667, 1.0, 0.0651], ["C", 0.3333, 0.3333, 0.0651], ["C", 0.5, 0.6667, 0.0651], ["C", 0.5, 0.1667, 0.0651], ["C", 0.6667, 0.5, 0.0651], ["C", 0.8333, 0.8333, 0.0651], ["C", 0.6667, 1.0, 0.0651], ["C", 0.8333, 0.3333, 0.0651], ["C", 0.0, 0.6667, 0.0651], ["C", 0.0, 0.1667, 0.0651], ["Si", 0.1667, 0.5, 0.1043], ["Si", 0.3333, 0.8333, 0.1043], ["Si", 0.1667, 1.0, 0.1043], ["Si", 0.3333, 0.3333, 0.1043], ["Si", 0.5, 0.6667, 0.1043], ["Si", 0.5, 0.1667, 0.1043], ["Si", 0.6667, 0.5, 0.1043], ["Si", 0.8333, 0.8333, 0.1043], ["Si", 0.6667, 1.0, 0.1043], ["Si", 0.8333, 0.3333, 0.1043], ["Si", 0.0, 0.6667, 0.1043], ["Si", 0.0, 0.1667, 0.1043], ["C", 0.1667, 0.6667, 0.1174], ["C", 0.3333, 0.0, 0.1174], ["C", 0.1667, 0.1667, 0.1174], ["C", 0.3333, 0.5, 0.1174], ["C", 0.5, 0.8333, 0.1174], ["C", 0.5, 0.3333, 0.1174], ["C", 0.6667, 0.6667, 0.1174], ["C", 0.8333, 0.0, 0.1174], ["C", 0.6667, 0.1667, 0.1174], ["C", 0.8333, 0.5, 0.1174], ["C", 0.0, 0.8333, 0.1174], ["C", 0.0, 0.3333, 0.1174], ["Si", 0.1667, 0.6667, 0.1565], ["Si", 0.3333, 0.0, 0.1565], ["Si", 0.1667, 0.1667, 0.1565], ["Si", 0.3333, 0.5, 0.1565], ["Si", 0.5, 0.8333, 0.1565], ["Si", 0.5, 0.3333, 0.1565], ["Si", 0.6667, 0.6667, 0.1565], ["Si", 0.8333, 0.0, 0.1565], ["Si", 0.6667, 0.1667, 0.1565], ["Si", 0.8333, 0.5, 0.1565], ["Si", 0.0, 0.8333, 0.1565], ["Si", 0.0, 0.3333, 0.1565], ["C", 1.0, 0.5, 0.1694], ["C", 0.1667, 0.8333, 0.1694], ["C", 0.0, 0.0, 0.1694], ["C", 0.1667, 0.3333, 0.1694], ["C", 0.3333, 0.6667, 0.1694], ["C", 0.3333, 0.1667, 0.1694], ["C", 0.5, 0.5, 0.1694], ["C", 0.6667, 0.8333, 0.1694], ["C", 0.5, 1.0, 0.1694], ["C", 0.6667, 0.3333, 0.1694], ["C", 0.8333, 0.6667, 0.1694], ["C", 0.8333, 0.1667, 0.1694], ["Si", 1.0, 0.5, 0.2086], ["Si", 0.1667, 0.8333, 0.2086], ["Si", 0.0, 0.0, 0.2086], ["Si", 0.1667, 0.3333, 0.2086], ["Si", 0.3333, 0.6667, 0.2086], ["Si", 0.3333, 0.1667, 0.2086], ["Si", 0.5, 0.5, 0.2086], ["Si", 0.6667, 0.8333, 0.2086], ["Si", 0.5, 1.0, 0.2086], ["Si", 0.6667, 0.3333, 0.2086], ["Si", 0.8333, 0.6667, 0.2086], ["Si", 0.8333, 0.1667, 0.2086], ["C", 0.1667, 0.6667, 0.2217], ["C", 0.3333, 0.0, 0.2217], ["C", 0.1667, 0.1667, 0.2217], ["C", 0.3333, 0.5, 0.2217], ["C", 0.5, 0.8333, 0.2217], ["C", 0.5, 0.3333, 0.2217], ["C", 0.6667, 0.6667, 0.2217], ["C", 0.8333, 0.0, 0.2217], ["C", 0.6667, 0.1667, 0.2217], ["C", 0.8333, 0.5, 0.2217], ["C", 0.0, 0.8333, 0.2217], ["C", 0.0, 0.3333, 0.2217], ["H", 0.1667, 0.6667, 0.2438], ["H", 0.3333, 0.0, 0.2438], ["H", 0.1667, 0.1667, 0.2438], ["H", 0.3333, 0.5, 0.2438], ["H", 0.5, 0.8333, 0.2438], ["H", 0.5, 0.3333, 0.2438], ["H", 0.6667, 0.6667, 0.2438], ["H", 0.8333, 0.0, 0.2438], ["H", 0.6667, 0.1667, 0.2438], ["H", 0.8333, 0.5, 0.2438], ["H", 0.0, 0.8333, 0.2438], ["H", 0.0, 0.3333, 0.2438], ["O", 0.8726, 0.7022, 0.6025], ["O", 0.0341, 0.862, 0.6471], ["O", 0.2635, 0.0414, 0.9011], ["O", 0.5567, 0.1015, 0.6945], ["O", 0.4873, 0.1748, 0.6471], ["O", 0.4488, 0.1018, 0.812], ["O", 0.3053, 0.5807, 0.7884], ["O", 0.8438, 0.1759, 0.9642], ["O", 0.1376, 0.3631, 0.8603], ["Sr", 0.7247, 0.385, 0.8803], ["Si", 0.0006, 0.5329, 0.9341], ["O", 0.0022, 0.9892, 0.6007], ["Sr", 0.2739, 0.6386, 0.885], ["O", 0.6535, 0.6762, 0.9237], ["O", 0.7472, 0.6416, 0.6971], ["Si", 0.9885, 0.2455, 0.9434], ["O", 0.3624, 0.2148, 0.9654], ["Si", 0.7721, 0.7346, 0.8103], ["Si", 0.5058, 0.779, 0.6223], ["O", 0.4624, 0.9505, 0.9662], ["O", 0.468, 0.5488, 0.6954], ["O", 0.5139, 0.1551, 0.9308], ["Si", 0.5249, 0.5338, 0.9071], ["Sr", 0.758, 0.0805, 0.6663], ["Si", 0.8198, 0.2363, 0.7965], ["O", 0.7273, 0.8869, 0.7027], ["O", 0.6482, 0.3245, 0.6013], ["O", 0.7562, 0.3456, 0.7983], ["O", 0.9845, 0.5188, 0.9677], ["Si", 0.5106, 0.2844, 0.9465], ["O", 0.441, 0.6255, 0.8389], ["Si", 0.1657, 0.6216, 0.6841], ["O", 0.735, 0.7795, 0.8399], ["O", 0.947, 0.1896, 0.7144], ["Si", 0.8195, 0.5114, 0.7878], ["O", 0.5672, 0.7957, 0.8809], ["O", 0.1322, 0.3154, 0.9641], ["O", 0.141, 0.6384, 0.6524], ["Si", 0.7613, 0.7747, 0.7177], ["O", 0.1809, 0.5883, 0.8325], ["O", 0.1626, 0.6744, 0.928], ["O", 0.4625, 0.6357, 0.6401], ["Si", 0.3611, 0.6063, 0.7038], ["O", 0.6835, 0.0727, 0.8022], ["O", 0.9862, 0.2808, 0.6465], ["Si", 0.9886, 0.2196, 0.7461], ["O", 0.1981, 0.4863, 0.6924], ["O", 0.5905, 0.5597, 0.8751], ["O", 0.5218, 0.5289, 0.968], ["Si", 0.0143, 0.856, 0.6149], ["O", 0.503, 0.492, 0.6013], ["Si", 0.0462, 0.4135, 0.8418], ["O", 0.4216, 0.4446, 0.763], ["O", 0.3281, 0.6804, 0.9657], ["Sr", 0.3062, 0.8968, 0.6503], ["O", 0.4214, 0.8335, 0.8139], ["Sr", 0.3848, 0.1719, 0.7729], ["Sr", 0.0285, 0.8582, 0.9291], ["Si", 0.2993, 0.4954, 0.7611], ["O", 0.9315, 0.4391, 0.8578], ["O", 0.9716, 0.5878, 0.7738], ["O", 0.5447, 0.0976, 0.8829], ["O", 0.526, 0.3902, 0.9199], ["Sr", 0.6667, 0.9848, 0.9152], ["O", 0.9976, 0.3821, 0.9256], ["Si", 0.5921, 0.242, 0.6766], ["O", 0.3494, 0.6196, 0.7372], ["O", 0.9913, 0.4659, 0.6026], ["O", 0.9688, 0.1309, 0.92], ["O", 0.3635, 0.5003, 0.9072], ["Si", 0.5949, 0.5726, 0.7655], ["O", 0.3569, 0.1767, 0.6005], ["Si", 0.5029, 0.1858, 0.6139], ["O", 0.6465, 0.8262, 0.6016], ["Sr", 0.8913, 0.5829, 0.6561], ["O", 0.3367, 0.3489, 0.6468], ["O", 0.8122, 0.6792, 0.967], ["O", 0.9105, 0.8406, 0.7355], ["O", 0.4609, 0.9764, 0.7664], ["O", 0.3616, 0.7197, 0.6014], ["Si", 0.9924, 0.9355, 0.7635], ["O", 0.1434, 0.3354, 0.6005], ["Si", 0.3405, 0.6607, 0.8184], ["O", 0.1527, 0.9611, 0.7636], ["Si", 0.5013, 0.9982, 0.7998], ["O", 0.0676, 0.6509, 0.7043], ["O", 0.6833, 0.4872, 0.7662], ["Si", 0.4169, 0.0477, 0.905], ["O", 0.1479, 0.3615, 0.7525], ["Sr", 0.6462, 0.0232, 0.7334], ["O", 0.6172, 0.5242, 0.6516], ["O", 0.8976, 0.8603, 0.7917], ["Si", 0.9962, 0.3207, 0.615], ["Si", 0.3083, 0.8068, 0.949], ["O", 0.5452, 0.3489, 0.6937], ["O", 0.7538, 0.3261, 0.6659], ["Si", 0.466, 0.4881, 0.6341], ["Sr", 0.1736, 0.7509, 0.7503], ["O", 0.8884, 0.5598, 0.9172], ["O", 0.8511, 0.1835, 0.6002], ["O", 0.5361, 0.9066, 0.6426], ["O", 0.3493, 0.7428, 0.6916], ["O", 0.0058, 0.991, 0.9654], ["Sr", 0.1977, 0.2459, 0.8934], ["O", 0.8605, 0.2308, 0.7633], ["O", 0.3864, 0.8848, 0.9182], ["O", 0.804, 0.6021, 0.8142], ["O", 0.1571, 0.8537, 0.6008], ["O", 0.1876, 0.8418, 0.9656], ["Si", 0.5919, 0.514, 0.6851], ["Si", 0.5872, 0.6985, 0.8586], ["O", 0.6525, 0.3542, 0.9665], ["O", 0.6643, 0.8217, 0.9672], ["O", 0.4983, 0.0405, 0.6004], ["O", 0.9973, 0.0893, 0.7616], ["Sr", 0.142, 0.2496, 0.6759], ["Si", 0.664, 0.6757, 0.9569], ["O", 0.6195, 0.6671, 0.793], ["O", 0.6318, 0.6839, 0.7403], ["O", 0.9673, 0.3015, 0.8148]]}, "structure_after_r2scan": {"lattice_angstrom": [[9.228, 5.328, 0.0], [-9.228, 5.328, 0.0], [0.0, 0.0, 48.278]], "sites_fractional": [["Si", 0.9993, 0.4946, 0.5689], ["Si", 0.1666, 0.8356, 0.5666], ["Si", 0.0002, 0.9995, 0.5671], ["Si", 0.1656, 0.335, 0.5669], ["Si", 0.338, 0.674, 0.5686], ["Si", 0.3348, 0.1675, 0.5667], ["Si", 0.4996, 0.4973, 0.5676], ["Si", 0.6644, 0.8318, 0.5679], ["Si", 0.5, 0.0046, 0.5667], ["Si", 0.6654, 0.333, 0.5673], ["Si", 0.8377, 0.6705, 0.568], ["Si", 0.8345, 0.1671, 0.5667], ["C", 0.166, 0.6656, 0.5564], ["C", 0.3324, 0.9999, 0.5537], ["C", 0.1674, 0.1679, 0.5552], ["C", 0.3347, 0.5034, 0.5556], ["C", 0.5018, 0.8378, 0.5544], ["C", 0.5006, 0.3336, 0.5537], ["C", 0.6679, 0.6661, 0.5555], ["C", 0.8325, 0.9985, 0.5552], ["C", 0.6686, 0.1685, 0.5543], ["C", 0.8344, 0.5005, 0.5564], ["C", 0.0005, 0.8343, 0.5534], ["C", 0.9998, 0.3334, 0.5533], ["Si", 0.1663, 0.6658, 0.5161], ["Si", 0.3329, 0.9997, 0.5151], ["Si", 0.1669, 0.1667, 0.5156], ["Si", 0.3335, 0.5008, 0.5159], ["Si", 0.5003, 0.8343, 0.5155], ["Si", 0.5001, 0.3333, 0.5152], ["Si", 0.6671, 0.6665, 0.5159], ["Si", 0.8329, 0.9993, 0.5157], ["Si", 0.667, 0.1669, 0.5153], ["Si", 0.8335, 0.4999, 0.516], ["Si", 0.9999, 0.8334, 0.515], ["Si", 0.9999, 0.3337, 0.5151], ["C", 0.1667, 0.5, 0.5026], ["C", 0.3333, 0.8333, 0.5026], ["C", 0.1667, 1.0, 0.5026], ["C", 0.3333, 0.3333, 0.5026], ["C", 0.5, 0.6667, 0.5026], ["C", 0.5, 0.1667, 0.5026], ["C", 0.6667, 0.5, 0.5026], ["C", 0.8333, 0.8333, 0.5026], ["C", 0.6667, 1.0, 0.5026], ["C", 0.8333, 0.3333, 0.5026], ["C", 0.0, 0.6667, 0.5026], ["C", 0.0, 0.1667, 0.5026], ["Si", 0.1667, 0.5, 0.4633], ["Si", 0.3333, 0.8333, 0.4633], ["Si", 0.1667, 1.0, 0.4633], ["Si", 0.3333, 0.3333, 0.4633], ["Si", 0.5, 0.6667, 0.4633], ["Si", 0.5, 0.1667, 0.4633], ["Si", 0.6667, 0.5, 0.4633], ["Si", 0.8333, 0.8333, 0.4633], ["Si", 0.6667, 1.0, 0.4633], ["Si", 0.8333, 0.3333, 0.4633], ["Si", 0.0, 0.6667, 0.4633], ["Si", 0.0, 0.1667, 0.4633], ["C", 0.1667, 0.6667, 0.4503], ["C", 0.3333, 0.0, 0.4503], ["C", 0.1667, 0.1667, 0.4503], ["C", 0.3333, 0.5, 0.4503], ["C", 0.5, 0.8333, 0.4503], ["C", 0.5, 0.3333, 0.4503], ["C", 0.6667, 0.6667, 0.4503], ["C", 0.8333, 0.0, 0.4503], ["C", 0.6667, 0.1667, 0.4503], ["C", 0.8333, 0.5, 0.4503], ["C", 0.0, 0.8333, 0.4503], ["C", 0.0, 0.3333, 0.4503], ["Si", 0.1667, 0.6667, 0.4112], ["Si", 0.3333, 0.0, 0.4112], ["Si", 0.1667, 0.1667, 0.4112], ["Si", 0.3333, 0.5, 0.4112], ["Si", 0.5, 0.8333, 0.4112], ["Si", 0.5, 0.3333, 0.4112], ["Si", 0.6667, 0.6667, 0.4112], ["Si", 0.8333, 0.0, 0.4112], ["Si", 0.6667, 0.1667, 0.4112], ["Si", 0.8333, 0.5, 0.4112], ["Si", 0.0, 0.8333, 0.4112], ["Si", 0.0, 0.3333, 0.4112], ["C", 1.0, 0.5, 0.3982], ["C", 0.1667, 0.8333, 0.3982], ["C", 0.0, 0.0, 0.3982], ["C", 0.1667, 0.3333, 0.3982], ["C", 0.3333, 0.6667, 0.3982], ["C", 0.3333, 0.1667, 0.3982], ["C", 0.5, 0.5, 0.3982], ["C", 0.6667, 0.8333, 0.3982], ["C", 0.5, 1.0, 0.3982], ["C", 0.6667, 0.3333, 0.3982], ["C", 0.8333, 0.6667, 0.3982], ["C", 0.8333, 0.1667, 0.3982], ["Si", 1.0, 0.5, 0.359], ["Si", 0.1667, 0.8333, 0.359], ["Si", 0.0, 0.0, 0.359], ["Si", 0.1667, 0.3333, 0.359], ["Si", 0.3333, 0.6667, 0.359], ["Si", 0.3333, 0.1667, 0.359], ["Si", 0.5, 0.5, 0.359], ["Si", 0.6667, 0.8333, 0.359], ["Si", 0.5, 1.0, 0.359], ["Si", 0.6667, 0.3333, 0.359], ["Si", 0.8333, 0.6667, 0.359], ["Si", 0.8333, 0.1667, 0.359], ["C", 0.1667, 0.6667, 0.346], ["C", 0.3333, 0.0, 0.346], ["C", 0.1667, 0.1667, 0.346], ["C", 0.3333, 0.5, 0.346], ["C", 0.5, 0.8333, 0.346], ["C", 0.5, 0.3333, 0.346], ["C", 0.6667, 0.6667, 0.346], ["C", 0.8333, 0.0, 0.346], ["C", 0.6667, 0.1667, 0.346], ["C", 0.8333, 0.5, 0.346], ["C", 0.0, 0.8333, 0.346], ["C", 0.0, 0.3333, 0.346], ["H", 0.1667, 0.6667, 0.3238], ["H", 0.3333, 0.0, 0.3238], ["H", 0.1667, 0.1667, 0.3238], ["H", 0.3333, 0.5, 0.3238], ["H", 0.5, 0.8333, 0.3238], ["H", 0.5, 0.3333, 0.3238], ["H", 0.6667, 0.6667, 0.3238], ["H", 0.8333, 0.0, 0.3238], ["H", 0.6667, 0.1667, 0.3238], ["H", 0.8333, 0.5, 0.3238], ["H", 0.0, 0.8333, 0.3238], ["H", 0.0, 0.3333, 0.3238], ["Si", 0.9984, 0.5023, 0.0008], ["Si", 0.1694, 0.8338, 0.0003], ["Si", 0.0024, 0.9961, 0.9978], ["Si", 0.1587, 0.3266, 0.9983], ["Si", 0.3328, 0.6649, 0.0003], ["Si", 0.3367, 0.1712, 0.9995], ["Si", 0.4998, 0.5005, 0.0022], ["Si", 0.6667, 0.8344, 0.0016], ["Si", 0.4918, 0.9896, 0.9995], ["Si", 0.6652, 0.3343, 0.0007], ["Si", 0.8324, 0.6668, 0.0016], ["Si", 0.8329, 0.1663, 0.9991], ["C", 0.1675, 0.6668, 0.0135], ["C", 0.3329, 0.0025, 0.0128], ["C", 0.1671, 0.166, 0.0118], ["C", 0.3283, 0.4952, 0.0117], ["C", 0.4995, 0.8302, 0.0139], ["C", 0.5001, 0.3345, 0.014], ["C", 0.6665, 0.6677, 0.0147], ["C", 0.8354, 0.001, 0.0121], ["C", 0.663, 0.1628, 0.0111], ["C", 0.8312, 0.4995, 0.0135], ["C", 0.0012, 0.8308, 0.0128], ["C", 0.9978, 0.3335, 0.0126], ["Si", 0.1668, 0.6668, 0.0522], ["Si", 0.3331, 0.0007, 0.0519], ["Si", 0.1668, 0.1664, 0.0514], ["Si", 0.3316, 0.4986, 0.0517], ["Si", 0.4999, 0.8328, 0.0525], ["Si", 0.4997, 0.3332, 0.0526], ["Si", 0.6668, 0.667, 0.053], ["Si", 0.8341, 0.0005, 0.0516], ["Si", 0.6658, 0.1653, 0.0514], ["Si", 0.8328, 0.5, 0.0524], ["Si", 0.0006, 0.833, 0.052], ["Si", 0.9997, 0.3331, 0.0518], ["C", 0.1667, 0.5, 0.0651], ["C", 0.3333, 0.8333, 0.0651], ["C", 0.1667, 1.0, 0.0651], ["C", 0.3333, 0.3333, 0.0651], ["C", 0.5, 0.6667, 0.0651], ["C", 0.5, 0.1667, 0.0651], ["C", 0.6667, 0.5, 0.0651], ["C", 0.8333, 0.8333, 0.0651], ["C", 0.6667, 1.0, 0.0651], ["C", 0.8333, 0.3333, 0.0651], ["C", 0.0, 0.6667, 0.0651], ["C", 0.0, 0.1667, 0.0651], ["Si", 0.1667, 0.5, 0.1043], ["Si", 0.3333, 0.8333, 0.1043], ["Si", 0.1667, 1.0, 0.1043], ["Si", 0.3333, 0.3333, 0.1043], ["Si", 0.5, 0.6667, 0.1043], ["Si", 0.5, 0.1667, 0.1043], ["Si", 0.6667, 0.5, 0.1043], ["Si", 0.8333, 0.8333, 0.1043], ["Si", 0.6667, 1.0, 0.1043], ["Si", 0.8333, 0.3333, 0.1043], ["Si", 0.0, 0.6667, 0.1043], ["Si", 0.0, 0.1667, 0.1043], ["C", 0.1667, 0.6667, 0.1174], ["C", 0.3333, 0.0, 0.1174], ["C", 0.1667, 0.1667, 0.1174], ["C", 0.3333, 0.5, 0.1174], ["C", 0.5, 0.8333, 0.1174], ["C", 0.5, 0.3333, 0.1174], ["C", 0.6667, 0.6667, 0.1174], ["C", 0.8333, 0.0, 0.1174], ["C", 0.6667, 0.1667, 0.1174], ["C", 0.8333, 0.5, 0.1174], ["C", 0.0, 0.8333, 0.1174], ["C", 0.0, 0.3333, 0.1174], ["Si", 0.1667, 0.6667, 0.1565], ["Si", 0.3333, 0.0, 0.1565], ["Si", 0.1667, 0.1667, 0.1565], ["Si", 0.3333, 0.5, 0.1565], ["Si", 0.5, 0.8333, 0.1565], ["Si", 0.5, 0.3333, 0.1565], ["Si", 0.6667, 0.6667, 0.1565], ["Si", 0.8333, 0.0, 0.1565], ["Si", 0.6667, 0.1667, 0.1565], ["Si", 0.8333, 0.5, 0.1565], ["Si", 0.0, 0.8333, 0.1565], ["Si", 0.0, 0.3333, 0.1565], ["C", 1.0, 0.5, 0.1694], ["C", 0.1667, 0.8333, 0.1694], ["C", 0.0, 0.0, 0.1694], ["C", 0.1667, 0.3333, 0.1694], ["C", 0.3333, 0.6667, 0.1694], ["C", 0.3333, 0.1667, 0.1694], ["C", 0.5, 0.5, 0.1694], ["C", 0.6667, 0.8333, 0.1694], ["C", 0.5, 1.0, 0.1694], ["C", 0.6667, 0.3333, 0.1694], ["C", 0.8333, 0.6667, 0.1694], ["C", 0.8333, 0.1667, 0.1694], ["Si", 1.0, 0.5, 0.2086], ["Si", 0.1667, 0.8333, 0.2086], ["Si", 0.0, 0.0, 0.2086], ["Si", 0.1667, 0.3333, 0.2086], ["Si", 0.3333, 0.6667, 0.2086], ["Si", 0.3333, 0.1667, 0.2086], ["Si", 0.5, 0.5, 0.2086], ["Si", 0.6667, 0.8333, 0.2086], ["Si", 0.5, 1.0, 0.2086], ["Si", 0.6667, 0.3333, 0.2086], ["Si", 0.8333, 0.6667, 0.2086], ["Si", 0.8333, 0.1667, 0.2086], ["C", 0.1667, 0.6667, 0.2217], ["C", 0.3333, 0.0, 0.2217], ["C", 0.1667, 0.1667, 0.2217], ["C", 0.3333, 0.5, 0.2217], ["C", 0.5, 0.8333, 0.2217], ["C", 0.5, 0.3333, 0.2217], ["C", 0.6667, 0.6667, 0.2217], ["C", 0.8333, 0.0, 0.2217], ["C", 0.6667, 0.1667, 0.2217], ["C", 0.8333, 0.5, 0.2217], ["C", 0.0, 0.8333, 0.2217], ["C", 0.0, 0.3333, 0.2217], ["H", 0.1667, 0.6667, 0.2438], ["H", 0.3333, 0.0, 0.2438], ["H", 0.1667, 0.1667, 0.2438], ["H", 0.3333, 0.5, 0.2438], ["H", 0.5, 0.8333, 0.2438], ["H", 0.5, 0.3333, 0.2438], ["H", 0.6667, 0.6667, 0.2438], ["H", 0.8333, 0.0, 0.2438], ["H", 0.6667, 0.1667, 0.2438], ["H", 0.8333, 0.5, 0.2438], ["H", 0.0, 0.8333, 0.2438], ["H", 0.0, 0.3333, 0.2438], ["O", 0.8696, 0.6934, 0.6021], ["O", 0.0279, 0.8415, 0.6468], ["O", 0.2741, 0.0224, 0.9031], ["O", 0.5549, 0.0789, 0.693], ["O", 0.4795, 0.1586, 0.6468], ["O", 0.4322, 0.0269, 0.818], ["O", 0.2858, 0.5055, 0.7901], ["O", 0.8429, 0.172, 0.9648], ["O", 0.1413, 0.307, 0.8618], ["Sr", 0.7319, 0.3576, 0.8825], ["Si", 0.0049, 0.5252, 0.9344], ["O", 0.0001, 0.9812, 0.601], ["Sr", 0.2745, 0.6165, 0.886], ["O", 0.6552, 0.665, 0.9237], ["O", 0.7532, 0.618, 0.6933], ["Si", 0.9849, 0.2351, 0.944], ["O", 0.3668, 0.1994, 0.9653], ["Si", 0.7575, 0.6787, 0.8089], ["Si", 0.5066, 0.7675, 0.6225], ["O", 0.4576, 0.9447, 0.9672], ["O", 0.4683, 0.5218, 0.6943], ["O", 0.5283, 0.1455, 0.9304], ["Si", 0.5297, 0.5167, 0.9078], ["Sr", 0.7582, 0.0721, 0.6651], ["Si", 0.8133, 0.1732, 0.8007], ["O", 0.691, 0.8219, 0.7113], ["O", 0.6456, 0.3157, 0.6016], ["O", 0.7521, 0.2839, 0.8052], ["O", 0.9865, 0.5133, 0.9678], ["Si", 0.5162, 0.268, 0.947], ["O", 0.4349, 0.5641, 0.839], ["Si", 0.1809, 0.6251, 0.693], ["O", 0.7256, 0.7338, 0.8378], ["O", 0.9226, 0.1437, 0.7154], ["Si", 0.8025, 0.4409, 0.7913], ["O", 0.5601, 0.7623, 0.8776], ["O", 0.1302, 0.3058, 0.9644], ["O", 0.1383, 0.6389, 0.6622], ["Si", 0.754, 0.7208, 0.7197], ["O", 0.1737, 0.5292, 0.8343], ["O", 0.1668, 0.6668, 0.9281], ["O", 0.4708, 0.6272, 0.6406], ["Si", 0.3748, 0.5876, 0.7066], ["O", 0.6763, 0.0107, 0.8072], ["O", 0.9897, 0.2799, 0.6468], ["Si", 0.9762, 0.1698, 0.7469], ["O", 0.2052, 0.4795, 0.6964], ["O", 0.5971, 0.5331, 0.8764], ["O", 0.5216, 0.522, 0.9682], ["Si", 0.0106, 0.8462, 0.6147], ["O", 0.497, 0.4828, 0.6008], ["Si", 0.0441, 0.3538, 0.8447], ["O", 0.4029, 0.3734, 0.7632], ["O", 0.33, 0.6724, 0.9664], ["Sr", 0.2999, 0.8796, 0.6486], ["O", 0.4081, 0.7647, 0.8129], ["Sr", 0.3666, 0.1114, 0.7807], ["Sr", 0.0262, 0.8383, 0.93], ["Si", 0.2913, 0.4378, 0.761], ["O", 0.9324, 0.3815, 0.8613], ["O", 0.9492, 0.5131, 0.7756], ["O", 0.5539, 0.074, 0.8834], ["O", 0.5296, 0.375, 0.9212], ["Sr", 0.6771, 0.9606, 0.9105], ["O", 0.0004, 0.3741, 0.9259], ["Si", 0.5875, 0.2197, 0.6757], ["O", 0.3672, 0.5774, 0.7404], ["O", 0.9922, 0.4636, 0.6033], ["O", 0.9621, 0.1182, 0.9207], ["O", 0.3685, 0.4842, 0.908], ["Si", 0.5791, 0.4901, 0.7663], ["O", 0.3554, 0.1689, 0.6005], ["Si", 0.4996, 0.1755, 0.6138], ["O", 0.6467, 0.8198, 0.6016], ["Sr", 0.8896, 0.5544, 0.6499], ["O", 0.3273, 0.337, 0.6461], ["O", 0.812, 0.6724, 0.9672], ["O", 0.9087, 0.7992, 0.7354], ["O", 0.461, 0.9356, 0.7698], ["O", 0.3602, 0.7067, 0.6021], ["Si", 0.9858, 0.8874, 0.7638], ["O", 0.144, 0.3325, 0.6004], ["Si", 0.3296, 0.5934, 0.8191], ["O", 0.1399, 0.9023, 0.7689], ["Si", 0.4964, 0.9391, 0.8032], ["O", 0.1031, 0.6525, 0.7174], ["O", 0.651, 0.3911, 0.7722], ["Si", 0.4283, 0.0296, 0.9058], ["O", 0.1354, 0.3192, 0.7502], ["Sr", 0.6232, 0.9814, 0.7322], ["O", 0.6098, 0.4946, 0.6499], ["O", 0.8758, 0.8094, 0.7901], ["Si", 0.9979, 0.3162, 0.6151], ["Si", 0.3126, 0.7992, 0.9498], ["O", 0.545, 0.3261, 0.6933], ["O", 0.7481, 0.3034, 0.664], ["Si", 0.4612, 0.4737, 0.6338], ["Sr", 0.1777, 0.6987, 0.7635], ["O", 0.8931, 0.5519, 0.9173], ["O", 0.8522, 0.1802, 0.6005], ["O", 0.5334, 0.8938, 0.6429], ["O", 0.3708, 0.7328, 0.6976], ["O", 0.0097, 0.9836, 0.9653], ["Sr", 0.2065, 0.221, 0.8992], ["O", 0.8504, 0.1682, 0.7672], ["O", 0.3993, 0.8692, 0.9193], ["O", 0.7964, 0.5518, 0.8149], ["O", 0.1544, 0.8452, 0.6007], ["O", 0.1872, 0.8313, 0.9659], ["Si", 0.5934, 0.4897, 0.6835], ["Si", 0.5823, 0.6575, 0.8575], ["O", 0.6561, 0.3444, 0.967], ["O", 0.6634, 0.8139, 0.967], ["O", 0.4962, 0.031, 0.6005], ["O", 0.0093, 0.0496, 0.7604], ["Sr", 0.1427, 0.2488, 0.6778], ["Si", 0.6635, 0.6678, 0.9571], ["O", 0.6033, 0.597, 0.792], ["O", 0.6398, 0.5889, 0.7398], ["O", 0.9626, 0.2373, 0.8183]]}, "definitions": "The barrier for holes is the channel's valence edge less the insulator's, and that for electrons is the insulator's conduction edge less the channel's. By our own rule, the glass's valence edge passes over one filled level for every 20 anions, which in oxides usually puts it 0.2 to 0.7 eV under the highest, and with nitrogen can put it further. Its conduction edge passes over up to as many empty levels that are spread over fewer than ten atoms.", "run_times": ["r²SCAN and HSE06 on the channel's crystal (8 atoms): 8 s on 16 vCPUs (Intel Xeon).", "melt, quench and vibrations of the glass with PET-MAD, 6 runs (108 atoms): 1,005 to 2,732 s each on 4 vCPUs (AMD EPYC, Intel Xeon).", "r²SCAN relaxation of the glass in the DFT code, 6 runs (108 atoms): 101 to 425 s each on 16 vCPUs (AMD EPYC, Intel Xeon).", "levels of the glass in the DFT code, once with HSE06 and twice with dielectric-dependent PBE0, 6 runs (108 atoms): 180 to 678 s each on 16 vCPUs (AMD EPYC, Intel Xeon).", "melt and quench of the insulator on the channel with PET-MAD, 10 runs (288 atoms): 872 to 1,787 s each on 16 vCPUs (AMD EPYC, Intel Xeon).", "r²SCAN relaxation of the stack in the DFT code, 10 runs (384 atoms): 221 to 599 s each on 16 vCPUs (AMD EPYC, Intel Xeon)."]}